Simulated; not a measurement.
{"formula": "Y4SbSe3", "space_group": "I4/mmm", "property": "optical response and colour of a metal", "method": {"name": "r²SCAN+rVV10", "program": "dft", "known_error": "In our tests on 21 metals, its reflectance near 633 nm missed the measured one by 4 percentage points in the median, but by 19 to 28 in copper, TiN and AuAl₂, and in an earlier test by 38 in VN."}, "notes": ["The spectrum is that of independent particles, without local fields or spin–orbit coupling. The free electrons' damping isn't calculated, but taken as 0.1 eV. The transitions between bands are smeared by 0.1 eV, and their lifetimes, which would smooth peaks and dips, are left out.", "A reflectance is a flat surface's at normal incidence, and the colour is that of its mirror reflection in daylight. They and ε are means over polarisations. The film is free-standing and has that mean ε, and the sunlight is AM1.5G. The sphere is far smaller than the wavelength, and a value for a range is a mean over photon energy. The dip is the lowest clear local minimum from 390 to 750 nm, and its place is only rough.", "The lowest plasmon is taken as the first energy at which ε₁ rises through zero with an ε₂ under 2, or under 5 if that zero is sharp. The strongest peak of energy loss can lie far higher."], "caution": "The crystal's structure or ground state is in some doubt; see the notes after the results.", "structure": {"cell": {"a": 5.868, "c": 11.709}, "sites": [["Y", "4c", 0, 0.5, 0], ["Y", "4e", 0, 0, 0.2551], ["Sb", "2a", 0, 0, 0], ["Se", "2b", 0, 0, 0.5], ["Se", "4d", 0, 0.5, 0.25]], "relaxed_in": "r²SCAN+rVV10", "starting_structure": "a calculated one, made by putting other elements into a structure from the Materials Project or the Crystallography Open Database and relaxing it with the learned potential PET-OMat"}, "values": {"unscreened_plasma_energy_of_free_electrons_eV": 5.29, "least_unscreened_plasma_energy_over_polarisations_eV": 5.04, "polarisation_of_plasmon_and_onset": "none, as they are those of the mean ε", "lowest_plasmon_eV": 2.01, "interband_onset_eV": null, "width_of_clear_window_above_plasmon_eV": 0.0, "reflectance_percent": {"450 nm": 19, "550 nm": 11, "633 nm": 28, "650 nm": 38}, "permittivity_at_633_nm": {"ε1": -0.57, "ε2": 1.7}, "dip_in_reflectance": {"wavelength_nm": 570, "reflectance_percent": 10}, "interband_ε2": {"0.5 eV": 11, "0.75 eV": 3.3, "1 eV": 1.7, "1.25 eV": 1.6, "1.5 eV": 1.5, "2 eV": 1.4, "3 eV": 4.1, "5 eV": 7.2}, "plasmonic_quality_−ε1/ε2_at_633_nm": 0.33, "colour_CIELAB": {"L*": 44, "a*": 19, "b*": -11, "C*": 22}, "sunlight_absorbed_by_an_opaque_piece_percent": 44, "daylight_through_a_10_nm_film_percent": 79, "width_of_hyperbolic_range_eV": 0.0, "absorption_of_a_small_sphere_in_water_um2_per_um3": {"400 to 700 nm": 21, "700 to 1350 nm": 23}, "mean_interband_ε2_from_800_to_2500_nm": 2.9}, "ground_state": {"method": "r²SCAN+rVV10", "program": "dft", "energy_above_hull_meV_per_atom": 14, "magnetic_order": "none"}, "notes_on_the_results": {"notes": ["The free electrons' plasma energy is 5.29 eV (5.4 across c and 5.0 along c). With the transitions between bands, the lowest plasmon lies at 2.01 eV, where the mean ε₁ rises through zero and ε₂, with the free electrons' part, is 1.7. By axis, the lowest plasmons are: 2.00 eV across c and 2.04 eV along c.", "Up to 8 eV, the mean ε₂ of the transitions between bands has a local peak of 8.7 at 5.8 eV. It is already over 1 at 0.3 eV, the lowest energy that is looked at, so no onset is given. It is over 1 at the plasmon, so no clear window, in which it would stay under 1, opens there.", "At 633 nm, depending on the polarisation, it reflects 26% across c and 33% along c, a contrast of 7 points.", "Between 0.5 and 5 eV, a small sphere of it in water absorbs with its most prominent peak at 1.73 eV, where its cross-section for each volume is 95 μm² per μm³ and ε is −3.6 + 1.9i for the polarisation that absorbs most. The sphere's plasmon needs ε₁ near −3.5 and a small ε₂.", "From 6.95 eV to 7.28 eV, ε₁ is negative for one polarisation and positive for another. But to count as hyperbolic it has to be larger in size than ε₂ in both, and no such range is 0.05 eV wide. Within that stretch it comes nearest at 7.04 eV, where ε is −0.34 + 6.8i across c and 0.34 + 6.9i along c.", "The remaining notes are on the crystal's structure and ground state.", "Another structure of this formula, one from Alexandria in space group Cmmm, lies 6 meV per atom below the crystal."]}, "run_times": {"this_property": ["r²SCAN+rVV10 single point with independent-particle optics (8 atoms, 288 k-points, 144-point k-mesh for the optics, 133 bands, k·p interpolation between the k-points): 80 s on 4 vCPUs (AMD EPYC)."]}}